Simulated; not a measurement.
{"fragment": "Ru(CO)4", "formula": "RuC4O4", "covered_by": "CO*, 4 in the cell, or 3.9 a nm²", "face": "Ru(0001)", "about": "Part of a network of reactions for the thermal atomic layer deposition of Ru on itself. The slab was cut from the crystal at rev-vdW-DF2's lattice (a = 2.711, c = 4.276 Å), and is 6.4 Å thick, with its lowest 50% of atoms held. In rev-vdW-DF2's tests of this slab with Cl, CO and an adatom, a finer k-mesh than the energies' moved an energy of adsorption by up to 0.01 eV (0.5%), a wider cell (where the site was the same) by 0.01 eV (0.6%), and more held layers by 0.07 eV (3.3%), where the percentages are of those energies' mean size.", "method": "Plane-wave PAW DFT in our DFT code. rev-vdW-DF2 made the structures and vibrations, from starts that learned potentials proposed, and r²SCAN+rVV10, optB88-vdW and RPBE are single points on those structures. optB88-vdW is close kin to rev-vdW-DF2, so their agreement shows little. RPBE has no dispersion, so it binds large fragments too weakly, to the slab and to each other. A star marks what is adsorbed. Energies are electronic, with no zero-point energy unless they say so. PET-MAD ran with D3 dispersion. The slab is Ru64, with its lowest 32 atoms held, in a cell of 1.02 nm² by 25 Å, with a dipole correction. Its k-mesh is 2×2 shifted for structures and 3×3 shifted for energies, which are extrapolated from a Gaussian smearing of 0.2 eV. Each energy had a search for lower electronic states. rev-vdW-DF2's also tested for a magnet, and the other methods have spin only where it found one. In a bond or a structure the slab's atoms are marked (s) and the layer's (l), and z is from the slab's highest atom under the layer alone. Atoms count as bonded within 1.22 times the sum of their covalent radii plus 0.1 Å, and hollows of different stacking aren't told apart. Wavenumbers are with the slab held still, so by the reduced mass the stretch of a bond to one of its atoms is too low, by up to about half where that atom is much the lighter. The layer is held still too, so the stretch of a heavy atom's bond to one of its light atoms can be several times too low. The layer's copies are spectators, and whatever the equation names is added to them. Every structure has that same count, which stay whole on the slab but are arranged anew, and its energy is taken against the layer alone, as its own search arranged it, which needn't be the lowest way. What is added can squeeze the spectators into the rest of a small cell, which can cost more than on a wide face at this coverage. Only a metal atom that is added, bare or in a complex, may bond to spectators, and not if one of its ligands is their like. Any other bond to one counts as another species, and so as another step. Whether such a layer would form, or last at a process's temperature, isn't tested here.", "the_layer_alone_in_rev-vdW-DF2": {"copies_by_their_bonds": {"C to 1 Ru": 4}}, "known_errors": ["Against 9 binding energies of H, O and small molecules on Ru, Rh and Ir, derived from measurements, the mean absolute error was 0.33 eV (29% of the mean size) in rev-vdW-DF2, 0.49 (43%) in r²SCAN+rVV10, 0.33 (29%) in optB88-vdW and 0.29 (25%) in RPBE. In rev-vdW-DF2, all of them were too strong. RPBE's error is mostly that of NH₃ and two alkanes, which it binds too weakly or not at all. In rev-vdW-DF2, 7 differences between them of over 0.2 eV (0.61 on average) were 25% off, and 100% had the right sign. So rev-vdW-DF2 missed our pass mark (0.2 eV and 25%, with differences under 50% off and 85% right in sign). Trends between faces are barely tested. No measured case had a halogen, a precursor or a large ligand, or was on Mo or a compound.", "In all 26 whole reactions that were checked against tabulated enthalpies (of metal halides, carbonyls and RuO₄), all four methods put the way from the gaseous precursor to the film too far uphill, by a mean 1.6 to 1.9 eV a molecule (47% to 57% of the mean size). Their spread doesn't show this error, and how it's shared among the steps is unknown.", "That check is of clean faces. Among spectators only two values were checked, water's binding among O on Ru and CO's barrier to burning among O on Rh (with 0.44 of a layer, against the measured 0.5), and the mean absolute error was 0.18 eV (20% of the mean size) in rev-vdW-DF2, 0.33 (37%) in r²SCAN+rVV10, 0.18 (21%) in optB88-vdW and 0.27 (30%) in RPBE. These are too few for a pass.", "A lower arrangement may exist. A fragment that is no step's reactant has seldom had such a start.", "Of 161 random states and tops on covered faces, a search twice as long from another seed found one lower by over 0.1 eV for 29 (18%), by 1.12 eV at most, and only a higher one for 25. It found one for 1 of the 2 that had none.", "In 14 random cases with no spin in the narrower cells, VASP's r²SCAN+rVV10 gave the saddles' heights over their two ends within 0.008 eV of this program's on average (1.0% of their mean size), and 0.04 eV at worst."], "search": "The learned potential PET-MAD relaxed 56 starts, and then 32 changes to the lowest. The starts brought the free molecule down onto the layer or into a hole in it, or took its poses from the clean face, so a lower form may lie behind a barrier. Some were set aside, as it broke up (2 starts). Another learned potential relaxed the lowest again. DFT relaxed 5 of the proposed structures.", "reaction": "Ru(CO)4(g) → Ru(CO)4*", "its_energy_eV": {"covered": {"rev-vdW-DF2": -4.1, "r²SCAN+rVV10": -4.73, "optB88-vdW": -3.85, "RPBE": -1.61, "range": "3.12 eV, 87% of their mean size (0.88 eV without RPBE)", "signs": "agree"}, "clean": {"rev-vdW-DF2": -4.19, "r²SCAN+rVV10": -4.85, "optB88-vdW": -3.91, "RPBE": -2.11}}, "rise_from_the_clean_face_eV": {"rev-vdW-DF2": 0.09, "r²SCAN+rVV10": 0.12, "optB88-vdW": 0.06, "RPBE": 0.5, "range": "0.44 eV, 229% of their mean size (0.06 eV without RPBE)", "signs": "agree"}, "entrance": "PET-MAD pressed the molecule through the layer onto the slab and lifted it off in several ways, and DFT relaxed only the highest point of the lowest one or two, with the height of its centre held and springs that keep its bonds from stretching far, which can raise it. A point whose layer then moved by over 0.8 Å is passed over, so the easiest way in may be lower. It lay 4.2 Å from the slab, and at -0.16 eV against the free molecule in rev-vdW-DF2. So no clear barrier over the gas was seen, but the potential may hide one further in.", "in_rev-vdW-DF2": {"bonded": "Ru to 3 Ru; C to 2 Ru (×2); O to 1 Ru (×2); C to 3 Ru", "bonded_on_the_clean_face": "Ru to 3 Ru; C to 2 Ru (×2); O to 1 Ru (×2); C to 3 Ru", "bonds_to_the_slab_Å": {"Ru1–Ru(s)": [2.67, 2.78, 2.83], "C4–Ru(s)": [2.08, 2.38], "O5–Ru(s)": [2.22], "C6–Ru(s)": [2.05, 2.08, 2.1], "C8–Ru(s)": [2.09, 2.32], "O9–Ru(s)": [2.25]}, "own_bonds_Å": {"Ru1–C2": 1.92, "C2–O3": 1.15, "Ru1–C4": 1.96, "C4–O5": 1.24, "Ru1–O7": 2.22, "C6–O7": 1.25, "Ru1–C8": 1.94, "C8–O9": 1.23}, "bader_charge_e": -1.19, "bader_charges_e": {"Ru1": 0.72, "C2": 0.95, "O3": -1.08, "C4": 0.48, "O5": -1.07, "C6": 0.41, "O7": -1.05, "C8": 0.52, "O9": -1.06}, "work_function_eV": {"the_layer_alone": 5.94, "with_it": 6.16}, "wavenumbers_cm-1": "50 54 89 113 130 142 161 169 259 276 286 307 320 346 354 370 385 397 443 447 484 489 571 1398 1461 1497 2008", "to_the_nearest_spectators_Å": ["O5–C(l) 3.25", "C6–C(l) 3.33", "C6–C(l) 3.35"], "structure_Å": "Ru1 0.00 0.00 2.20; C2 -0.54 -0.16 4.04; O3 -0.92 -0.31 5.11; C4 -1.40 1.25 1.65; O5 -2.47 1.74 2.04; C6 2.46 0.01 1.29; O7 2.20 0.14 2.51; C8 -0.70 -1.72 1.65; O9 -0.68 -2.88 2.08; Ru(s) -1.59 -0.80 0.01; Ru(s) 1.10 -0.80 -0.10; Ru(s) -0.28 1.57 -0.07; Ru(s) -2.97 1.60 -0.11; Ru(s) 3.81 -0.79 -0.03; Ru(s) 2.43 1.59 -0.06; Ru(s) -0.29 -3.18 -0.11; C(l) -4.26 -0.97 1.86; C(l) 5.15 1.88 1.85; C(l) 2.52 -3.29 1.86"}, "doubts": ["Some of these results are doubtful; see the notes after them."], "notes_on_the_results": {"doubts": ["Ru(CO)4* has a ligand that touches its Ru only by another atom than the usual C, which is 2.62 Å away.", "In rev-vdW-DF2 1 of 5 starts of Ru(CO)4* didn't stay as they were. The lowest of those became Ru(CO)3* + CO*, 0.29 eV above the given state, which may be short-lived.", "Ru(CO)4* on the clean face has a ligand that touches its Ru only by another atom than the usual C, which is 2.64 Å away.", "In rev-vdW-DF2 1 of 5 starts of Ru(CO)4* on the clean face didn't stay as they were. The lowest of those became Ru(CO)3* + CO*, 0.22 eV above the given state, which may be short-lived.", "On PET-MAD 18 of 112 starts of Ru(CO)4* on the clean face broke up, so it may split as it lands. Its state is only the lowest that stayed whole."]}, "run_times": ["a search for a fragment's layers with the learned potential PET-MAD (104 atoms): 2,716 s on 16 vCPUs (AMD EPYC).", "anneals by molecular dynamics, and relaxations with a learned potential, and not DFT (72 atoms): 202 s on one shared H100.", "relaxations with a learned potential, and not DFT, 2 runs (72 to 81 atoms): 1 to 2 s each on one shared H100.", "rev-vdW-DF2 relaxation of a slab in our DFT code, 9 runs (72 to 81 atoms): 74 to 589 s each on 16 vCPUs (AMD EPYC, Intel Xeon).", "rev-vdW-DF2 single point on a slab in our DFT code, with a search for lower electronic states, 7 runs (72 to 81 atoms): 30 to 1,133 s each on 16 vCPUs (AMD EPYC, Intel Xeon).", "a search for a fragment's poses with the learned potential PET-MAD (73 atoms): 1,491 s on 16 vCPUs (AMD EPYC).", "a search for a fragment's poses among spectators with the learned potential PET-MAD (81 atoms): 983 s on 16 vCPUs (AMD EPYC).", "r²SCAN+rVV10 single point on a slab in our DFT code, with a search for lower electronic states, 4 runs (72 to 81 atoms): 341 to 496 s each on 16 vCPUs (Intel Xeon).", "optB88-vdW single point on a slab in our DFT code, with a search for lower electronic states, 4 runs (72 to 81 atoms): 66 to 144 s each on 16 vCPUs (AMD EPYC, Intel Xeon).", "RPBE single point on a slab in our DFT code, with a search for lower electronic states, 4 runs (72 to 81 atoms): 43 to 167 s each on 16 vCPUs (AMD EPYC, Intel Xeon).", "rev-vdW-DF2 force constants of an adsorbate by finite differences in our DFT code, 2 runs (81 atoms): 389 to 484 s each on 16 vCPUs (AMD EPYC).", "rev-vdW-DF2 relaxation with a molecule's height held in our DFT code, with the learned potential PET-MAD choosing the steps, 2 runs (81 atoms): 294 to 473 s each on 16 vCPUs (AMD EPYC)."]}